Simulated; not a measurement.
{"formula": "LaCo0.5Ru0.5Si", "space_group": "P4/nmm", "property": "random alloy", "of": {"alloy": "LaCo1-xRuxSi", "x": 0.5}, "method": {"name": "r²SCAN+rVV10 on a special quasirandom cell of 48 atoms, at 0 K and without the entropy of mixing", "program": "The DFT code, and icet 4.0 for the arrangement", "known_error": "We have no test on such alloys, and in our tests on eight alloys of two metals, the mixing energy missed the measured or fitted one by 17 meV per atom on average, and by 48 in Cu–Au."}, "notes": ["The cell's spins were started in the antiferromagnetic order that was found for LaCoSi. No other start was tried, so a lower state may exist, and a real alloy's spins may be disordered. The mixing energy is taken from each end member's own lowest state, which for LaRuSi has no moments.", "In our tests on metals, r²SCAN made strong magnets' moments 14% too large on average, and gave moments to many that have no magnetic order, which can also shift a mixing energy.", "The distances are means over each shared site's 4 nearest atoms.", "r²SCAN puts the magnetic metals Cr, Fe and Co too low in energy beside many of their compounds, so one that has been made can seem unstable, most of all where that element is among its competing phases. In our tests, the formation energies of CoSb, Co₂P, Zr₂Co, HfCo₂, FeGe, FeSi and Cr₃Si lay about 0.1 to 0.2 eV per atom above measured ones, but those of Pt's alloys with Cr or Fe (CrPt₃, FePt, FePt₃ and Fe₃Pt) lay about as far below."], "structure": {"origin_choice": 2, "cell": {"a": 4.094, "c": 7.281}, "sites": [["La", "2c", 0.25, 0.25, 0.3151], [{"Co": 0.5, "Ru": 0.5}, "2a", 0.75, 0.25, 0], ["Si", "2c", 0.25, 0.25, 0.8363]], "relaxed_in": "r²SCAN+rVV10", "starting_structure": "one between the relaxed LaCoSi and LaRuSi, both begun in the structure of LaCoSi, which is a calculated one from the Materials Project"}, "values": {"mixing_energy_meV_per_atom": 8.3, "interaction_parameter_eV_per_shared_site": 0.1, "formation_energy_eV_per_atom": -0.733, "net_spin_moment_μB_per_atom": 0.0, "mean_sizes_of_spin_moments_in_atomic_spheres_μB": {"Co": 0.09}, "density_g_per_cm3": 6.72, "volume_Å3_per_atom": 20.34, "volume_above_vegards_law_percent": -0.7, "mean_nearest_neighbour_distances_Å": {"Co–Si": 2.34, "Ru–Si": 2.39}}, "ground_state": {"method": "r²SCAN+rVV10", "program": "dft", "energy_above_hull_meV_per_atom": 8}, "notes_on_the_results": {"notes": ["The mixing energy takes the end members on the cell's own k-points, and would be 8.2 meV per atom with them on their usual meshes. In our tests on small cells of metals, the k-points left errors of up to 4 meV per atom in the mixing energy.", "The structure is the supercell's average, in LaCoSi's symmetry, and the atoms lie up to 0.08 Å from its sites. A learned potential took the relaxation's first steps, and DFT finished it.", "The formation energy is relative to double hcp La, ferromagnetic fcc Co (lower in r²SCAN+rVV10 than its usual form), hcp Ru and diamond Si."]}, "run_times": {"this_property": ["r²SCAN+rVV10 single point, 14 runs: from 5 s (6 atoms, 72 k-points, spin-polarised) to 74 s (12 atoms, 400 k-points, spin-polarised) on 4 vCPUs, summing to 5.5 min.", "r²SCAN+rVV10 single point, 3 runs (spin-polarised, light settings): from 9 s (12 atoms, 250 k-points) to 35 s (24 atoms, 96 k-points) on 16 vCPUs, summing to 58 s.", "r²SCAN+rVV10 relaxation, 2 runs (spin-polarised, 5 steps): 11 s (6 atoms, 405 k-points) and 39 s (12 atoms, 400 k-points) on 16 vCPUs (Intel Xeon).", "r²SCAN+rVV10 relaxation (6 atoms, 720 k-points, spin-polarised, 5 steps): 72 s on 4 vCPUs (AMD EPYC 7R43).", "r²SCAN+rVV10 relaxation, 2 runs (12 atoms, spin-polarised, 6 steps): 5 s (245 k-points) and 5 s (200 k-points) on one H100 GPU.", "r²SCAN+rVV10 single point (6 atoms, 384 k-points, spin-polarised, light settings): 37 s on 4 vCPUs (Intel Xeon Platinum 8488C).", "r²SCAN+rVV10 single point with band energies, 3 runs (12 atoms, 400 k-points, spin-polarised): from 16 s (bands at 36 k-points) to 2.1 min (bands at 190 k-points) on 16 vCPUs, summing to 3.0 min.", "The learned potential PET-MAD, first guess at the structure, which DFT may not use (6 atoms): 10 s on 4 vCPUs (AMD EPYC).", "r²SCAN+rVV10 single point, 11 runs (6 atoms): from 5 s (384 k-points, light settings) to 44 s (960 k-points) on 4 vCPUs, summing to 2.5 min.", "r²SCAN+rVV10 single point, 6 runs (spin-polarised): from 11 s (12 atoms, 196 k-points, light settings) to 18 min (48 atoms, 120 k-points) on 16 vCPUs (Intel Xeon), summing to 21 min.", "r²SCAN+rVV10 relaxation, 3 runs (6 atoms): from 13 s (128 k-points, 2 steps) to 17 s (294 k-points, 5 steps) on 4 vCPUs (Intel Xeon), summing to 46 s.", "r²SCAN+rVV10 relaxation, 2 runs (48 atoms, 48 k-points, spin-polarised): 18 min (6 steps) and 45 min (8 steps) on 16 vCPUs.", "r²SCAN+rVV10 single point with band energies (6 atoms, 384 k-points, bands at 160 k-points): 14 s on 4 vCPUs (Intel Xeon).", "The learned potential PET-OMat, relaxations of the shaken end members, with the choice of their supercell (48 atoms): 17 s on 4 vCPUs (Intel Xeon).", "icet and the learned potential PET-OMat, search for a special quasirandom structure, and its relaxation to start DFT from (48 atoms): 19 s on 4 vCPUs (Intel Xeon).", "Together these used 24 vCPU-hours and 9 s of an H100.", "Its runs, timed or not, include those on its pure end members."]}}